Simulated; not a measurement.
{"formula": "Sc2AgAuSn2", "space_group": "Pm", "property": "electric field gradients and quadrupole couplings", "method": {"name": "r²SCAN", "program": "dft", "known_error": "These runs use's own PAW data, which differ from the ground state's."}, "notes": ["The gradients are for atoms at rest. Vzz is the tensor's principal value of largest size. A coupling is the size of eQVzz/h, for the isotope's tabulated quadrupole moment Q (Stone, IAEA, INDC(NDS)-0833, 2021). A site's number counts its element's sites in the structure's order.", "Spin–orbit coupling is left out, which can move the gradients at and beside Au and Sn. In our tests it moved some heavy elements' by next to nothing, and Bi's in Bi₂Se₃ by over half."], "caution": "Some of these results are doubtful; see the notes after them.", "values": {"sites": {"Sc1": {"Vzz_1e21_V_per_m2": 0.72, "asymmetry": 0.08, "isotope": "45Sc", "quadrupole_coupling_size_MHz": 3.84, "highest_NQR_line_MHz": 0.822}, "Sc2": {"Vzz_1e21_V_per_m2": 0.8, "asymmetry": 0.23, "isotope": "45Sc", "quadrupole_coupling_size_MHz": 4.27, "highest_NQR_line_MHz": 0.909}, "Sc3": {"Vzz_1e21_V_per_m2": -0.88, "asymmetry": 0.91, "isotope": "45Sc", "quadrupole_coupling_size_MHz": 4.7, "highest_NQR_line_MHz": 0.919}, "Sc4": {"Vzz_1e21_V_per_m2": 0.04}, "Sc5": {"Vzz_1e21_V_per_m2": -0.88, "asymmetry": 0.93, "isotope": "45Sc", "quadrupole_coupling_size_MHz": 4.69, "highest_NQR_line_MHz": 0.911}, "Sc6": {"Vzz_1e21_V_per_m2": -0.83, "asymmetry": 0.06, "isotope": "45Sc", "quadrupole_coupling_size_MHz": 4.44, "highest_NQR_line_MHz": 0.951}, "Sc7": {"Vzz_1e21_V_per_m2": 0.73, "asymmetry": 0.08, "isotope": "45Sc", "quadrupole_coupling_size_MHz": 3.9, "highest_NQR_line_MHz": 0.835}, "Sc8": {"Vzz_1e21_V_per_m2": -0.83, "asymmetry": 0.95, "isotope": "45Sc", "quadrupole_coupling_size_MHz": 4.41, "highest_NQR_line_MHz": 0.853}, "Ag1": {"Vzz_1e21_V_per_m2": -0.21, "asymmetry": 0.86}, "Ag2": {"Vzz_1e21_V_per_m2": -0.18, "asymmetry": 0.55}, "Ag3": {"Vzz_1e21_V_per_m2": -0.28, "asymmetry": 0.93}, "Ag4": {"Vzz_1e21_V_per_m2": 0.4, "asymmetry": 0.61}, "Au1": {"Vzz_1e21_V_per_m2": 0.86, "asymmetry": 0.45, "Vzz_axis": "along c (along its bonds to Sc and Sn)", "isotope": "197Au", "quadrupole_coupling_size_MHz": 11.4, "highest_NQR_line_MHz": 5.87}, "Au2": {"Vzz_1e21_V_per_m2": -0.99, "asymmetry": 0.15, "Vzz_axis": "along c", "isotope": "197Au", "quadrupole_coupling_size_MHz": 13.1, "highest_NQR_line_MHz": 6.56}, "Au3": {"Vzz_1e21_V_per_m2": 0.68, "asymmetry": 0.19, "Vzz_axis": "at 29° to its shortest bond (to Sc)", "isotope": "197Au", "quadrupole_coupling_size_MHz": 9.05, "highest_NQR_line_MHz": 4.55}, "Au4": {"Vzz_1e21_V_per_m2": 0.49, "asymmetry": 0.77, "Vzz_axis": "at 15° to its shortest bond (to Sc)", "isotope": "197Au", "quadrupole_coupling_size_MHz": 6.48, "highest_NQR_line_MHz": 3.55}, "Sn1": {"Vzz_1e21_V_per_m2": 3.56, "asymmetry": 0.89}, "Sn2": {"Vzz_1e21_V_per_m2": 3.01, "asymmetry": 0.14}, "Sn3": {"Vzz_1e21_V_per_m2": -3.22, "asymmetry": 0.03}, "Sn4": {"Vzz_1e21_V_per_m2": -3.8, "asymmetry": 0.79}, "Sn5": {"Vzz_1e21_V_per_m2": 0.49, "asymmetry": 0.18}, "Sn6": {"Vzz_1e21_V_per_m2": 3.72, "asymmetry": 0.96}, "Sn7": {"Vzz_1e21_V_per_m2": 3.4, "asymmetry": 0.31}, "Sn8": {"Vzz_1e21_V_per_m2": 3.09, "asymmetry": 0.15}}}, "structure": {"cell": {"a": 7.928, "b": 4.576, "c": 15.178, "beta": 100.01}, "sites": [["Sc", "1a", 0, 0, 0], ["Sc", "1a", 0.2482, 0, 0.7503], ["Sc", "1a", 0.4969, 0, 0.4993], ["Sc", "1a", 0.7494, 0, 0.2501], ["Sc", "1b", 0.0039, 0.5, 0.5021], ["Sc", "1b", 0.2517, 0.5, 0.2515], ["Sc", "1b", 0.5009, 0.5, -0.0001], ["Sc", "1b", 0.7535, 0.5, 0.7515], ["Ag", "1a", 0.0632, 0, 0.188], ["Ag", "1a", 0.5631, 0, 0.688], ["Ag", "1a", 0.8131, 0, 0.4385], ["Ag", "1b", 0.5626, 0.5, 0.1876], ["Au", "1a", 0.3128, 0, 0.9376], ["Au", "1b", 0.0636, 0.5, 0.6887], ["Au", "1b", 0.3125, 0.5, 0.4381], ["Au", "1b", 0.8134, 0.5, 0.938], ["Sn", "1a", 0.123, 0, 0.3748], ["Sn", "1a", 0.3755, 0, 0.126], ["Sn", "1a", 0.6251, 0, 0.8747], ["Sn", "1a", 0.8735, 0, 0.625], ["Sn", "1b", 0.1262, 0.5, 0.876], ["Sn", "1b", 0.378, 0.5, 0.6264], ["Sn", "1b", 0.6274, 0.5, 0.3754], ["Sn", "1b", 0.8761, 0.5, 0.1265]], "relaxed_in": "r²SCAN", "starting_structure": "a calculated one from the Open Quantum Materials Database"}, "ground_state": {"method": "r²SCAN", "program": "dft", "energy_above_hull_meV_per_atom": 13, "magnetic_order": "none"}, "notes_on_the_results": {"notes": ["At Au4, a coarser mesh of k-points changes the gradient by 6%.", "By Löwdin's projections in the DFT code, Au1's d orbitals hold 9.54 electrons, and dxy + dx²−y² − (dxz + dyz)/2 − dz² is 0.00, with z along the axis of Vzz; Au2's d orbitals hold 9.53 electrons, and dxy + dx²−y² − (dxz + dyz)/2 − dz² is 0.00, with z along the axis of Vzz; Au3's d orbitals hold 9.53 electrons, and dxy + dx²−y² − (dxz + dyz)/2 − dz² is 0.00, with z along the axis of Vzz. These counts move charge from anions to cations, so they compare only between sites with like neighbours, and to about 0.03 electron. A positive imbalance makes Vzz more positive, but uneven p orbitals, which aren't counted, often outweigh it.", "The gradient at Au1, Au2, Au3 and Au4 is less sure than the known error says. Those of linear gold(I) were 11 to 38% too small, and those of square-planar gold(III) up to 1.9 mm/s off, most of all where the measured one is near zero.", "At Sc1, Sc2, Sc3, Sc4, Sc5, Sc6, Sc7, Sc8, Ag1, Ag2, Ag3, Ag4, Sn1, Sn2, Sn3, Sn4, Sn5, Sn6, Sn7 and Sn8, a coarser mesh of k-points may change the gradient by up to a quarter, or by 0.04 × 10²¹ V/m² where it is small.", "At Sc4 the asymmetry comes out as 0.76, and 45Sc's coupling and highest NQR line as 0.194 and 0.039 MHz. Only Vzz is given as a value, and it shows only that the gradient is near zero, since in a metal so small a one may be mostly the k-mesh's noise.", "Where the asymmetry is near 1, Vzz's sign and axis say little.", "The remaining notes are on the crystal's structure and ground state.", "The ground state's bands, in r²SCAN, touch or overlap only slightly, and that functional can close a real gap."]}, "run_times": {"this_property": ["r²SCAN single point with electric field gradients (24 atoms, 336 k-points): 2.0 min on 16 vCPUs (Intel Xeon).", "r²SCAN single point with electric field gradients on a coarser k-mesh as a check (24 atoms, 180 k-points): 1.8 min on 16 vCPUs (Intel Xeon).", "r²SCAN single point (24 atoms, 180 k-points): 2.8 min on 16 vCPUs (Intel Xeon).", "Together these used 1.8 vCPU-hours."]}}